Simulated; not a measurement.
{"formula": "InGeO3", "space_group": "P-31m", "property": "point defect", "of": {"defect": "Cl on O's site"}, "method": {"name": "HSE06 supercell at one k-point, with the atoms held where r²SCAN left them after a search in PBEsol, and corrected for its size", "program": "VASP 6.6.1, with our DFT code for the band gap and the permittivities, and pydefect 0.10.1 for the correction"}, "notes": ["Charges from +1 to −1 were calculated, in a supercell of 80 atoms whose images lie 10.6 Å apart. There, at one mean-value k-point, away from Γ, VASP relaxed eleven defect structures with PBEsol, and then, with r²SCAN, the best at each charge that the defect held. A relaxation stops, often at its first step in the second functional, once it is predicted to gain under 4 meV more in the first or 8 meV in the second, and that gain is counted. One that runs out of steps may have up to 50 meV left. The size correction (after Kumagai and Oba) uses a static permittivity of 7.9 to 10.6 by axis.", "Only the nearest neighbours are listed, so longer bonds may be left out.", "The remaining notes are on the crystal's structure and ground state.", "The gap of an oxide of Zn, Cd, In or tetravalent Sn in r²SCAN is often half the real one."], "caution": "Some of these results are doubtful; see the notes after them.", "values": {"host_band_gap_eV": 2.74, "stable_charges": [1, 0], "transition_levels": [{"charges": "+1/0", "above_valence_band_eV": 2.69, "below_conduction_band_eV": 0.05, "kind": "shallow donor"}]}, "structure": {"cell": {"a": 5.316, "c": 5.959}, "sites": [["In", "2c", "1/3", "2/3", 0], ["Ge", "2e", 0, 0, 0.2967], ["O", "6k", 0.317, 0, 0.1973]], "relaxed_in": "r²SCAN", "starting_structure": "a calculated one from the Alexandria database"}, "ground_state": {"method": "r²SCAN", "program": "our DFT code", "energy_above_hull_meV_per_atom": 82, "magnetic_order": "none"}, "notes_on_the_results": {"notes": ["VASP then ran HSE06 on four of the defect's structures and on the perfect cell, with the atoms held. Those are the states that were stable in r²SCAN or might become so, and the hybrid hasn't tested any other charge. The valence-band top is the perfect cell's highest level, moved by r²SCAN's step from its k-point to the true top, and the gap of 2.7 eV is HSE06's by our DFT code.", "As the Fermi level rises through the gap, the defect's charge goes from +1 to 0. (+1/0) is shallow: no deeper state of its electron was found, and a hydrogen-like model with a calculated band mass of 0.26 free-electron masses binds it by roughly 0.047 eV. No negative state was found to be stable in the gap (though the crossing (+1/−1) lies only 0.29 eV inside the conduction band).", "Counting from the valence-band top, the study from r²SCAN's energies, in the same gap, has (+1/0) shallow, about 0.047 eV from the conduction-band bottom by a hydrogen-like model.", "At a charge of +1, it has 1 Ge at 2.34 Å and 2 In at 2.68 Å, where O had 1 Ge at 1.79 Å and 2 In at 2.16 Å, and lies 0.7 Å off the site.", "At a charge of −1 the extra electrons spread widely from each of the search's usual starting structures that settled in PBEsol, whose conduction band lies too low. So four distorted starting structures were relaxed again at a k-point where that band lies 0.94 eV higher. The lowest structure that kept those electrons localised was relaxed in r²SCAN at the usual k-point, and kept them there too.", "These further numbers aren't settled. Another state at a charge of 0 isn't counted, since some of the charge is in a band. If it is counted, then by HSE06's own states, at +1, 0 and −1, (+1/0) lies 0.36 eV inside the conduction band. The energy of so spread an electron depends on the cell. At its one k-point, the perfect crystal's lowest empty level lies 0.69 eV above the conduction-band bottom, and the electron gains up to 0.11 eV by exchange with itself.", "A shallow level's depth isn't the hybrid's own, since the model takes its mass and permittivity from the study in r²SCAN. HSE06 often makes so wide a gap too narrow, by a few tenths of an eV or, in the widest, by over 2 eV, so levels may lie further from one edge or both than is given, and one just inside the true gap may be missed."], "on_the_method": {"known_error": "Twenty donors' levels were 0.13 eV from measured ones on average, but the eight deeper than 0.1 eV were 0.3 off and the worst 1.2."}}, "run_times": {"this_property": ["Our DFT code, r²SCAN single point (10 atoms, 81 k-points): 6 s on 4 vCPUs (AMD EPYC).", "Our DFT code, HSE06 single point with band energies (10 atoms, 81 k-points, bands at 2 k-points): 32 s on 16 vCPUs (AMD EPYC).", "Our DFT code, r²SCAN single point with band energies (10 atoms, 180 k-points, bands at 4 k-points): 7 s on 4 vCPUs (AMD EPYC).", "Our DFT code, r²SCAN DFPT Γ-point phonons, permittivity and Born charges with their ground state (10 atoms, 5×5×5 k-mesh, further k-points of its own for the field's response): 1.7 min on 4 vCPUs (Intel Xeon 6975P-C).", "pydefect, finite-size charge corrections, 14 runs: 2 to 3 s each on 4 vCPUs (AMD EPYC), summing to 39 s.", "Its runs, timed or not, include those on the perfect crystal, and the semilocal search for the defect's structures."]}}